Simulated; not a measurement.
{"formula": "Y2TeO6", "space_group": "P2_12_12_1", "property": "second-order optical susceptibility", "method": {"name": "r²SCAN perturbation theory to third order, for the electrons at low frequency with the ions held", "program": "The DFT code, with our own scripts for the figures over directions", "known_error": "In our tests on 17 crystals with gaps over 1.5 eV in r²SCAN, a main entry was typically 15% from the one measured with infrared light and at worst 3 times it, in NaNO₂, and small entries were far rougher."}, "notes": ["The response has local fields but no excitons, and keeps r²SCAN's own gap, which is about 4.1 eV on its k-mesh, though a mesh can miss the band edges.", "d is half of χ⁽²⁾, in Voigt's notation with x, y and z along a, b and c. Symmetry, and Kleinman's at low frequency, gives the entries that aren't listed, and all change sign in the inverted crystal.", "A powder's d is Kurtz and Perry's root mean square over orientations, which ignores phase matching. The largest d is a size, without its sign.", "Miller's ratio is the powder's d over the cube of the mean linear susceptibility.", "The values leave out spin–orbit coupling.", "The remaining notes are on the crystal's structure and ground state.", "The gap in r²SCAN is typically 20 to 30% too narrow, by our tests."], "caution": "The crystal's structure or ground state is in some doubt; see the notes after the results.", "structure": {"cell": {"a": 5.264, "b": 9.074, "c": 9.944}, "sites": [["Y", "4a", 0.02, 0.1037, 0.4619], ["Y", "4a", 0.0381, 0.2173, 0.8649], ["Te", "4a", 0.0386, 0.4949, 0.352], ["O", "4a", 0.0858, 0.8452, 0.0289], ["O", "4a", 0.1676, 0.9482, 0.2985], ["O", "4a", 0.1824, 0.6402, 0.8214], ["O", "4a", 0.1874, 0.6402, 0.2386], ["O", "4a", 0.2321, 0.1139, 0.0701], ["O", "4a", 0.2428, 0.5853, 0.4944]], "relaxed_in": "r²SCAN", "starting_structure": "a measured one from the Crystallography Open Database"}, "values": {"powder_d_pm_per_V": 0.04, "largest_d_with_pump_and_harmonic_polarised_alike_pm_per_V": 0.06, "light_polarised_for_that_d": "at θ = 55° from z and φ = 45° from x", "d_pm_per_V": {"d14": 0.05}, "refractive_indices_for_light_polarised": {"along a": 1.936, "along b": 1.923, "along c": 1.936}, "miller_ratio_pm_per_V": 0.002}, "ground_state": {"method": "r²SCAN", "program": "dft", "energy_above_hull_meV_per_atom": 0, "magnetic_order": "none"}, "notes_on_the_results": {"notes": ["The remaining notes are on the crystal's structure and ground state.", "Learned potentials relaxed some other structures of this formula and put them higher, and DFT didn't calculate them, so one may still be lower."]}, "run_times": {"this_property": ["r²SCAN DFPT Raman tensors and χ⁽²⁾ with their ground state (36 atoms, 12 k-points, 24-point k-mesh for the density and further k-points of its own for the field's response): 3.5 min on 16 vCPUs (AMD EPYC)."]}}